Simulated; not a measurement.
{"formula": "Ag2Ga2Al3", "space_group": "P-1", "property": "orbital make-up of the electronic states", "method": {"name": "r²SCAN, with Löwdin's projections of the states", "program": "our DFT code", "known_error": "In our tests on 61 crystals, our DFT code and VASP agreed within 0.05 eV on a centre and 1 point on a share nine times in ten, but another choice of orbitals often changes a share by 10 to 60% of itself, and typically moves a centre by 0.1 eV, or by 0.3 for an early metal's d and 0.7 for a metal's p."}, "notes": ["Our DFT code projects the states on free atoms' orbitals, made orthogonal by Löwdin's method, and our own script averages over energy, so counts and shares are approximate.", "A shell's centre is the mean energy of the middle 80% of its filled states, over all its element's atoms, and its marks are the means around their 10% and 90% points. Its count includes its share of the bonds, so a formally empty shell has one too.", "Energies are from the Fermi level, and states are counted down to −12 eV, or −17 for Ga 4s, Ga 4p and Al 3p. A shell may have gaps between its marks, so its centre is a mean and needn't be a level. Weight in a distant band can pull a mark far out, and the centre too.", "Densities of states are of both spins, and are converged to about 5%, except beside narrow peaks and in dips. Those at the Fermi level are averaged over about 0.1 eV, so beside a steep edge they take in its tail.", "The rest of the states lies in shells that aren't named, such as most elements' outer s, or in no orbital, as between the atoms. Most metals' empty p shells aren't projected on, so their neighbours' counts and shares take in part of that weight.", "The remaining notes are on the crystal's structure and ground state.", "The crystal's structure is within 0.1 Å of space group C2/m."], "values": {"filled_shells": {"Ag 4d": {"electrons_per_atom": 9.7, "centre_eV": -5.8, "lower_mark_eV": -6.8, "upper_mark_eV": -4.3}, "Ga 4s": {"electrons_per_atom": 1.2, "centre_eV": -5.9, "lower_mark_eV": -10.1, "upper_mark_eV": -1.1}, "Ga 4p": {"electrons_per_atom": 2.2, "centre_eV": -4.22, "lower_mark_eV": -8.6, "upper_mark_eV": -0.8}, "Al 3p": {"electrons_per_atom": 2.1, "centre_eV": -4.57, "lower_mark_eV": -8.9, "upper_mark_eV": -0.9}}, "states_at_the_fermi_level_per_eV_per_atom": 0.32, "mean_states_per_eV_per_atom_in_ranges_from_the_fermi_level": {"−1.5 to 0 eV": 0.33, "−0.3 to 0 eV": 0.32, "0 to 0.3 eV": 0.33, "0 to 1.5 eV": 0.34}, "shares_at_the_fermi_level_percent": {"Al 3p": 31, "Ga 4p": 26, "Ga 4s": 10, "Ag 4d": 6, "the rest": 27}, "states_at_the_fermi_level_per_eV_per_atom_of_its_element": {"Ag 4d": 0.071, "Ga 4s": 0.11, "Ga 4p": 0.29, "Al 3p": 0.23}}, "structure": {"cell": {"a": 4.057, "b": 4.944, "c": 6.423, "alpha": 96.51, "beta": 90.5, "gamma": 113.75}, "sites": [["Ag", "2i", 0.43, 0.8563, 0.2752], ["Ga", "2i", 0.1449, 0.2883, 0.4235], ["Al", "1a", 0, 0, 0], ["Al", "2i", 0.2833, 0.5682, 0.857]], "relaxed_in": "r²SCAN", "starting_structure": "a calculated one from the Alexandria database"}, "ground_state": {"method": "r²SCAN", "program": "our DFT code", "energy_above_hull_meV_per_atom": 100, "magnetic_order": "none"}, "notes_on_the_results": {"notes": ["Within 1.5 eV of the Fermi level the density of states, per eV and atom and averaged over about 0.1 eV, is highest (0.38) at −1.40 eV. Within 1.5 eV of the Fermi level it is lowest (0.30) at −0.55 eV."]}, "run_times": {"this_property": ["Our DFT code, r²SCAN single point with density of states (7 atoms, 480 k-points, 2,970-point k-mesh for the density of states): 37 s on 16 vCPUs (AMD EPYC)."]}}